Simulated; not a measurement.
{"formula": "BaCaNi3Ge2", "space_group": "Pmma", "property": "plasma frequency and Fermi velocity", "method": {"name": "r²SCAN", "program": "The DFT code and BoltzTraP2 26.3.1", "known_error": "In our tests on 28 metals, its plasma frequencies missed the measured ones by 13% in the median and were mostly too high, most of all in the magnets Fe and FeSn, at 1.7 and 2.6 times the measured."}, "notes": ["BoltzTraP2 interpolated the bands from 889 irreducible k-points. The sums over the Fermi surface are at 300 K, without spin–orbit coupling. The plasma frequency is Drude's, unscreened. All electrons are taken to have one mean free path λ, which isn't calculated. Correlations that make electrons heavier are left out."], "values": {"plasma_frequency_eV": 2.56, "rms_fermi_velocity_1e5_m_per_s": 3.06, "resistivity_times_mean_free_path_1e-16_ohm_m2": 24.9, "lowest_plasma_frequency_eV": 0.98, "highest_plasma_frequency_eV": 3.21, "resistivity_times_mean_free_path_along_best_axis_1e-16_ohm_m2": 16.1, "resistivity_times_mean_free_path_along_worst_axis_1e-16_ohm_m2": 130}, "structure": {"cell": {"a": 9.476, "b": 4.041, "c": 7.318}, "sites": [["Ba", "2a", 0, 0, 0], ["Ca", "2f", 0.25, 0.5, 0.3384], ["Ni", "2e", 0.25, 0, 0.6584], ["Ni", "4j", 0.0744, 0.5, 0.637], ["Ge", "2c", 0, 0, 0.5], ["Ge", "2f", 0.25, 0.5, 0.8548]], "relaxed_in": "r²SCAN", "starting_structure": "a calculated one, made by putting other elements into a structure from the Materials Project or the Crystallography Open Database and relaxing it with the learned potential PET-OMat"}, "ground_state": {"method": "r²SCAN", "program": "dft", "energy_above_hull_meV_per_atom": 44, "magnetic_order": "none"}, "notes_on_the_results": {"notes": ["The plasma frequency is 3.21 eV along b, 2.90 along a and 0.98 along c, with a root mean square of 2.56. On their own k-mesh, these sums have 0.54 states per eV and atom at the Fermi level.", "The resistivity times λ is 16.1 × 10⁻¹⁶ Ω m² along b, 19.6 along a and 130 along c, with a harmonic mean of 24.9."]}, "run_times": {"this_property": ["r²SCAN single point with band energies, 7 runs (14 atoms, 168 k-points): from 15 s (bands at 60 k-points) to 40 s (bands at 889 k-points) on 16 vCPUs (AMD EPYC), summing to 3.0 min.", "BoltzTraP2, band interpolation and Boltzmann transport, 4 runs (14 atoms, 8 bands): from 3 s (60 irreducible k-points) to 7 s (889 irreducible k-points) on 4 vCPUs (AMD EPYC), summing to 17 s.", "Together these used 49 vCPU-minutes."]}}